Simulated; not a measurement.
{"material": "HfRh on AlN(10-10)", "family": "contacts to nitride semiconductors", "design": {"semiconductor": "AlN", "face": "(10-10)", "contact": "HfRh"}, "name": "HfRh on AlN(10-10)", "semiconductor": "AlN", "semiconductor_face": "(10-10)", "contact": "HfRh", "contact_structure": "relaxed from COD 1522742", "contact_space_group": "Pm-3m", "spin": "none, so any magnetic order is left out", "terminating_element": null, "segregated_element": null, "method": "Periodic cells of alternating semiconductor and contact, each with two interfaces and its own orientation of the contact, which takes the strain. The learned potential PET-MAD chose each cell's endings and arrangement. Our DFT code then relaxed all but the semiconductor's middle in r²SCAN (PAW, 480 eV). A barrier joins r²SCAN's Fermi level to the bulk's HSE06 band edges through the electrostatic potential in that middle, with spin–orbit coupling in the valence edge. It and the interface energy are means of the cell's two interfaces. The interface energy is against the bulk semiconductor and the strained contact, whose strain energy is the learned potential's, at the chemical potentials given, which are in the middle of any range that is left free, and against the pure element for any added atoms. That with no reservoir has each cell at the potentials that favour it least, of those that the two crystals allow. A relaxation has settled once its forces are under 0.12 eV/Å and the next step promises under 0.03 eV, or once they are under 0.35 eV/Å and two steps have gained under 0.03 eV.", "check_against_measurements": {"summary": "This method failed its comparison with measurements on such contacts. Against published electron barriers of 13 contacts on GaN and AlN, it was 1.16 eV off (root mean square), though studies of n-type and p-type layers differ by more than that among themselves. Within one study, the difference between two contacts was 1.00 eV off, which is worse than the 0.42 eV of predicting none. AlGaN₂, BN, most compounds and interface energies are unchecked. That comparison came before the search was made to favour stoichiometric faces, and a rerun of most of its cases was still worse than predicting none. The calculated gaps of GaN and AlN are 3.15 and 5.61 eV, against a measured 3.43 (Liu et al., MRS Proceedings) and 6.02 (Physical Review B 82, 075208, 2010). So these values are this method's, and aren't known to be a real contact's.", "properties": {}}, "notes": ["with one cell, the barrier is that of the arrangement found, and another search could give a different one", "every interface is clean and at 0 K; the search lets the outer 3 to 4 Å of each crystal mix, which for a reactive metal can take up most or all of the contact, as that may be only 11 Å thick", "the search is short and can miss the lowest arrangement, and the barriers have no image lowering or band bending", "the k-mesh is shifted to leave out the zone's centre, so states at a band's very edge aren't sampled; a negative barrier means that the Fermi level lies in the band, and its size is rough", "VASP supplied the band edges' small steps from the k-mesh to the true extrema, and the spin–orbit shift", "in choosing the cells, any more or less N than a stoichiometric face has was priced at whichever end of the semiconductor's range of chemical potentials favours it least"], "electron_barrier_eV": 3.04, "hole_barrier_eV": 2.57, "hse06_band_gap_eV": 5.61, "interface_energy_J_per_m2": 1.66, "interface_energy_with_no_reservoir_J_per_m2": 2.0, "values_are": "means over the cells", "cells_without_a_result": 0, "barrier_standard_error_eV": 0.27, "barrier_standard_error_is": "from the 0.27 eV by which such a contact's cells usually scatter", "chemical_potentials_against_the_elements_eV": {"Al": -1.63, "N": -1.63, "Hf": -0.87, "Rh": -0.87}, "cells": [{"contact_face": "(100)", "contact_strains_percent": [1.9, -4.5], "area_angstrom2": 61.8, "formula": "Al76Hf22N76Rh25", "electron_barrier_eV": 3.04, "hole_barrier_eV": 2.57, "interface_energy_J_per_m2": 1.66, "rough_electron_barriers_at_the_semiconductors_upper_and_lower_faces_from_the_field_in_its_middle_eV": [2.78, 3.3], "k_mesh": [4, 4, 1], "largest_force_eV_per_angstrom": 0.065, "relaxation_settled": true, "thickest_mixed_layer_angstrom": 0.0, "contact_atoms": 47, "contact_atoms_over_3.6_angstrom_from_the_semiconductors": 30, "structure_from_the_learned_potential": {"lattice_angstrom": [[6.212, 0.0, 0.0], [0.0, 9.947, 0.0], [-1.556, 3.431, 39.041]], "species": ["Hf", "Hf", "Hf", "Hf", "Hf", "Hf", "Rh", "Rh", "Rh", "Rh", "Rh", "Rh", "N", "N", "Al", "Al", "N", "N", "Al", "Al", "Al", "Al", "N", "N", "N", "N", "Al", "Al", "N", "N", "Al", "Al", "N", "N", "Al", "Al", "N", "N", "Al", "Al", "N", "N", "Al", "Al", "Al", "N", "Al", "N", "Al", "N", "Al", "N", "Al", "N", "Al", "N", "Al", "N", "Al", "N", "Al", "N", "Al", "N", "Al", "N", "Al", "N", "Al", "N", "Al", "N", "Al", "N", "Al", "N", "Al", "N", "Al", "N", "Al", "N", "Al", "N", "Al", "N", "Al", "N", "Al", "N", "Al", "N", "Al", "N", "Al", "N", "Al", "N", "Al", "N", "Al", "N", "Al", "N", "Al", "N", "Al", "N", "Al", "N", "Al", "N", "Al", "N", "Al", "N", "Al", "N", "Al", "N", "Al", "N", "Al", "N", "Al", "Al", "Al", "Al", "N", "N", "N", "N", "Al", "Al", "N", "Al", "N", "N", "N", "Al", "N", "Al", "N", "Al", "N", "Al", "Al", "N", "Al", "Al", "N", "N", "Al", "Al", "N", "N", "N", "N", "N", "N", "Al", "Al", "Al", "Al", "Hf", "Hf", "Hf", "Hf", "Rh", "Rh", "Rh", "Rh", "Rh", "Rh", "Rh", "Hf", "Hf", "Hf", "Hf", "Hf", "Hf", "Rh", "Rh", "Rh", "Rh", "Rh", "Rh", "Hf", "Hf", "Hf", "Hf", "Hf", "Hf", "Rh", "Rh", "Rh", "Rh", "Rh", "Rh"], "cartesian_positions_angstrom": [[1.549, 7.056, -14.898], [4.655, 7.058, -14.899], [4.658, 3.751, -14.804], [1.552, 3.75, -14.794], [1.551, 0.43, -14.324], [4.657, 0.429, -14.326], [6.206, 5.432, -13.567], [3.105, 5.432, -13.567], [6.209, 8.446, -13.27], [3.103, 8.446, -13.27], [6.208, 2.376, -13.165], [3.105, 2.376, -13.165], [3.105, 8.135, -11.181], [6.211, 8.135, -11.181], [-0.002, 0.054, -11.168], [3.104, 0.054, -11.168], [6.211, 3.059, -11.15], [3.105, 3.059, -11.15], [-0.002, 4.931, -11.132], [3.104, 4.931, -11.132], [1.552, 7.483, -10.377], [4.658, 7.483, -10.376], [1.551, 0.62, -10.308], [4.657, 0.62, -10.308], [1.551, 5.585, -10.3], [4.657, 5.585, -10.3], [1.552, 2.494, -10.305], [4.658, 2.494, -10.304], [1.552, 8.051, -8.549], [4.658, 8.051, -8.549], [1.552, 9.942, -8.503], [4.658, 9.943, -8.503], [1.552, 3.092, -8.514], [4.658, 3.093, -8.513], [4.658, 4.99, -8.488], [1.552, 4.99, -8.488], [3.104, 0.598, -7.627], [-0.001, 0.598, -7.626], [3.105, 7.474, -7.635], [-0.001, 7.474, -7.635], [6.211, 5.577, -7.615], [3.104, 5.577, -7.615], [3.105, 2.5, -7.616], [6.211, 2.5, -7.616], [3.106, 0.012, -5.823], [3.106, 8.061, -5.838], [3.106, 4.987, -5.819], [3.106, 3.088, -5.828], [6.212, 0.012, -5.823], [6.212, 8.061, -5.838], [6.212, 4.987, -5.819], [6.212, 3.088, -5.828], [1.553, 7.475, -4.931], [1.553, 5.576, -4.931], [1.553, 2.501, -4.931], [1.553, 0.602, -4.931], [4.659, 7.475, -4.931], [4.659, 5.576, -4.931], [4.659, 2.501, -4.931], [4.659, 0.602, -4.931], [4.659, 0.014, -3.138], [4.659, 8.062, -3.138], [4.659, 4.988, -3.138], [4.659, 3.089, -3.138], [1.553, 0.014, -3.138], [1.553, 8.062, -3.138], [1.553, 4.988, -3.138], [1.553, 3.089, -3.138], [3.106, 7.475, -2.242], [3.106, 5.576, -2.242], [3.106, 2.501, -2.242], [3.106, 0.602, -2.242], [6.212, 7.475, -2.242], [6.212, 5.576, -2.242], [6.212, 2.501, -2.242], [6.212, 0.602, -2.242], [6.212, 0.014, -0.448], [6.212, 8.062, -0.448], [6.212, 4.988, -0.448], [6.212, 3.089, -0.448], [3.106, 0.014, -0.448], [3.106, 8.062, -0.448], [3.106, 4.988, -0.448], [3.106, 3.089, -0.448], [4.659, 7.475, 0.448], [4.659, 5.576, 0.448], [4.659, 2.501, 0.448], [4.659, 0.602, 0.448], [1.553, 7.475, 0.448], [1.553, 5.576, 0.448], [1.553, 2.501, 0.448], [1.553, 0.602, 0.448], [1.553, 0.014, 2.242], [1.553, 8.062, 2.242], [1.553, 4.988, 2.242], [1.553, 3.089, 2.242], [4.659, 0.014, 2.242], [4.659, 8.062, 2.242], [4.659, 4.988, 2.242], [4.659, 3.089, 2.242], [6.212, 7.475, 3.138], [6.212, 5.576, 3.138], [6.212, 2.501, 3.138], [6.212, 0.602, 3.138], [3.106, 7.475, 3.138], [3.106, 5.576, 3.138], [3.106, 2.501, 3.138], [3.106, 0.602, 3.138], [3.106, 0.014, 4.931], [3.106, 8.062, 4.931], [3.106, 4.988, 4.931], [3.106, 3.089, 4.931], [6.212, 0.014, 4.931], [6.212, 8.062, 4.931], [6.212, 4.988, 4.931], [6.212, 3.089, 4.931], [1.554, 7.474, 5.818], [1.553, 5.575, 5.835], [1.554, 2.502, 5.824], [1.553, 0.603, 5.836], [4.659, 7.474, 5.818], [4.658, 5.575, 5.835], [4.659, 2.502, 5.824], [4.658, 0.603, 5.836], [4.658, 4.984, 7.62], [1.555, 4.985, 7.62], [4.659, 9.962, 7.622], [1.555, 9.962, 7.622], [1.556, 8.062, 7.616], [4.658, 8.062, 7.616], [1.556, 3.088, 7.63], [4.658, 3.088, 7.63], [0.001, 7.475, 8.489], [3.107, 7.471, 8.495], [0.0, 5.574, 8.528], [0.001, 2.497, 8.509], [0.001, 0.602, 8.534], [3.106, 5.57, 8.538], [3.107, 0.603, 8.536], [3.107, 2.499, 8.516], [0.003, 8.068, 10.286], [0.001, 4.975, 10.305], [3.109, 8.065, 10.296], [0.002, 9.964, 10.318], [0.002, 3.083, 10.317], [3.108, 9.961, 10.32], [3.108, 4.975, 10.326], [3.108, 3.083, 10.334], [1.551, 7.465, 11.147], [4.666, 7.466, 11.148], [1.555, 5.579, 11.224], [4.659, 5.58, 11.225], [1.553, 2.508, 11.214], [4.664, 2.508, 11.215], [4.658, 0.606, 11.241], [1.557, 0.605, 11.242], [1.523, 8.025, 12.923], [4.696, 8.028, 12.924], [4.718, 3.187, 12.987], [1.495, 3.186, 12.987], [1.509, 9.947, 13.044], [4.711, 9.948, 13.044], [1.39, 5.091, 13.059], [4.825, 5.091, 13.061], [6.212, 2.321, 14.216], [3.11, 7.722, 14.222], [3.106, 3.032, 14.285], [0.004, 7.468, 14.251], [3.106, 0.532, 14.841], [4.606, 5.531, 15.718], [1.597, 5.528, 15.718], [1.511, 8.733, 16.314], [4.692, 8.733, 16.317], [1.548, 2.252, 16.481], [4.662, 2.255, 16.482], [6.213, 4.001, 17.595], [6.21, 0.51, 17.738], [6.205, 7.035, 17.605], [3.106, 3.98, 17.661], [3.104, 0.486, 17.756], [3.098, 7.038, 17.536], [1.547, 5.514, 19.462], [1.545, 2.411, 19.448], [1.537, 8.651, 19.33], [4.652, 5.514, 19.46], [4.66, 2.41, 19.449], [4.656, 8.651, 19.33], [6.208, 3.907, 21.146], [6.204, 0.61, 20.868], [6.203, 7.147, 21.026], [3.102, 3.908, 21.15], [3.098, 0.614, 20.872], [3.097, 7.151, 21.009], [1.546, 5.382, 22.839], [1.547, 2.289, 22.697], [1.544, 8.925, 22.374], [4.654, 5.382, 22.839], [4.654, 2.289, 22.697], [4.648, 8.925, 22.374]]}, "structure_relaxed_in_r2scan": {"lattice_angstrom": [[6.212, 0.0, 0.0], [0.0, 9.947, 0.0], [-1.555, 3.341, 39.064]], "species": ["Hf", "Hf", "Hf", "Hf", "Hf", "Hf", "Rh", "Rh", "Rh", "Rh", "Rh", "Rh", "N", "N", "Al", "Al", "N", "N", "Al", "Al", "Al", "Al", "N", "N", "N", "N", "Al", "Al", "N", "N", "Al", "Al", "N", "N", "Al", "Al", "N", "N", "Al", "Al", "N", "N", "Al", "Al", "Al", "N", "Al", "N", "Al", "N", "Al", "N", "Al", "N", "Al", "N", "Al", "N", "Al", "N", "Al", "N", "Al", "N", "Al", "N", "Al", "N", "Al", "N", "Al", "N", "Al", "N", "Al", "N", "Al", "N", "Al", "N", "Al", "N", "Al", "N", "Al", "N", "Al", "N", "Al", "N", "Al", "N", "Al", "N", "Al", "N", "Al", "N", "Al", "N", "Al", "N", "Al", "N", "Al", "N", "Al", "N", "Al", "N", "Al", "N", "Al", "N", "Al", "N", "Al", "N", "Al", "N", "Al", "N", "Al", "N", "Al", "Al", "Al", "Al", "N", "N", "N", "N", "Al", "Al", "N", "Al", "N", "N", "N", "Al", "N", "Al", "N", "Al", "N", "Al", "Al", "N", "Al", "Al", "N", "N", "Al", "Al", "N", "N", "N", "N", "N", "N", "Al", "Al", "Al", "Al", "Hf", "Hf", "Hf", "Hf", "Rh", "Rh", "Rh", "Rh", "Rh", "Rh", "Rh", "Hf", "Hf", "Hf", "Hf", "Hf", "Hf", "Rh", "Rh", "Rh", "Rh", "Rh", "Rh", "Hf", "Hf", "Hf", "Hf", "Hf", "Hf", "Rh", "Rh", "Rh", "Rh", "Rh", "Rh"], "cartesian_positions_angstrom": [[1.552, 7.104, -14.819], [4.658, 7.113, -14.859], [4.658, 3.75, -14.777], [1.552, 3.751, -14.732], [1.552, 0.471, -14.309], [4.658, 0.472, -14.327], [6.199, 5.443, -13.582], [3.118, 5.443, -13.582], [6.205, 8.494, -13.269], [3.111, 8.494, -13.269], [6.205, 2.384, -13.162], [3.112, 2.384, -13.162], [3.106, 8.154, -11.19], [6.211, 8.154, -11.19], [-0.0, 0.068, -11.135], [3.105, 0.068, -11.135], [6.211, 3.062, -11.144], [3.106, 3.062, -11.144], [-0.0, 4.94, -11.186], [3.105, 4.94, -11.186], [1.552, 7.482, -10.398], [4.658, 7.482, -10.397], [1.552, 0.634, -10.285], [4.658, 0.634, -10.286], [1.552, 5.583, -10.306], [4.658, 5.583, -10.306], [1.552, 2.512, -10.31], [4.658, 2.513, -10.309], [1.553, 8.054, -8.55], [4.659, 8.054, -8.549], [1.553, 9.944, -8.505], [4.659, 9.944, -8.505], [1.553, 3.097, -8.504], [4.659, 3.097, -8.503], [4.659, 4.994, -8.511], [1.553, 4.994, -8.511], [3.106, 0.6, -7.619], [-0.0, 0.6, -7.619], [3.106, 7.473, -7.645], [-0.0, 7.473, -7.645], [6.212, 5.578, -7.616], [3.106, 5.578, -7.616], [3.106, 2.504, -7.62], [6.212, 2.504, -7.621], [3.106, 0.011, -5.829], [3.106, 8.061, -5.835], [3.106, 4.988, -5.83], [3.106, 3.089, -5.822], [6.212, 0.011, -5.829], [6.212, 8.061, -5.835], [6.212, 4.988, -5.83], [6.212, 3.089, -5.822], [1.553, 7.475, -4.931], [1.553, 5.576, -4.931], [1.553, 2.501, -4.931], [1.553, 0.602, -4.931], [4.659, 7.475, -4.931], [4.659, 5.576, -4.931], [4.659, 2.501, -4.931], [4.659, 0.602, -4.931], [4.659, 0.014, -3.138], [4.659, 8.062, -3.138], [4.659, 4.988, -3.138], [4.659, 3.089, -3.138], [1.553, 0.014, -3.138], [1.553, 8.062, -3.138], [1.553, 4.988, -3.138], [1.553, 3.089, -3.138], [3.106, 7.475, -2.242], [3.106, 5.576, -2.242], [3.106, 2.501, -2.242], [3.106, 0.602, -2.242], [6.212, 7.475, -2.242], [6.212, 5.576, -2.242], [6.212, 2.501, -2.242], [6.212, 0.602, -2.242], [6.212, 0.014, -0.448], [6.212, 8.062, -0.448], [6.212, 4.988, -0.448], [6.212, 3.089, -0.448], [3.106, 0.014, -0.448], [3.106, 8.062, -0.448], [3.106, 4.988, -0.448], [3.106, 3.089, -0.448], [4.659, 7.475, 0.448], [4.659, 5.576, 0.448], [4.659, 2.501, 0.448], [4.659, 0.602, 0.448], [1.553, 7.475, 0.448], [1.553, 5.576, 0.448], [1.553, 2.501, 0.448], [1.553, 0.602, 0.448], [1.553, 0.014, 2.242], [1.553, 8.062, 2.242], [1.553, 4.988, 2.242], [1.553, 3.089, 2.242], [4.659, 0.014, 2.242], [4.659, 8.062, 2.242], [4.659, 4.988, 2.242], [4.659, 3.089, 2.242], [6.212, 7.475, 3.138], [6.212, 5.576, 3.138], [6.212, 2.501, 3.138], [6.212, 0.602, 3.138], [3.106, 7.475, 3.138], [3.106, 5.576, 3.138], [3.106, 2.501, 3.138], [3.106, 0.602, 3.138], [3.106, 0.014, 4.931], [3.106, 8.062, 4.931], [3.106, 4.988, 4.931], [3.106, 3.089, 4.931], [6.212, 0.014, 4.931], [6.212, 8.062, 4.931], [6.212, 4.988, 4.931], [6.212, 3.089, 4.931], [1.554, 7.474, 5.825], [1.553, 5.575, 5.834], [1.554, 2.501, 5.83], [1.553, 0.603, 5.831], [4.658, 7.474, 5.825], [4.658, 5.575, 5.834], [4.658, 2.501, 5.83], [4.659, 0.603, 5.831], [4.657, 4.986, 7.628], [1.555, 4.986, 7.628], [4.658, 9.963, 7.624], [1.554, 9.963, 7.624], [1.555, 8.063, 7.614], [4.657, 8.063, 7.614], [1.554, 3.09, 7.626], [4.657, 3.09, 7.626], [-0.0, 7.477, 8.503], [3.106, 7.474, 8.512], [-0.0, 5.576, 8.527], [-0.0, 2.5, 8.52], [-0.0, 0.605, 8.521], [3.106, 5.573, 8.537], [3.106, 0.604, 8.525], [3.106, 2.501, 8.529], [-0.0, 8.072, 10.283], [-0.0, 4.981, 10.318], [3.106, 8.065, 10.299], [-0.0, 9.969, 10.317], [-0.0, 3.09, 10.312], [3.106, 9.963, 10.323], [3.106, 4.98, 10.339], [3.106, 3.089, 10.329], [1.544, 7.477, 11.176], [4.667, 7.477, 11.176], [1.552, 5.586, 11.228], [4.659, 5.586, 11.228], [1.549, 2.506, 11.225], [4.662, 2.506, 11.224], [4.654, 0.608, 11.216], [1.557, 0.608, 11.216], [1.507, 8.044, 12.943], [4.703, 8.044, 12.943], [4.719, 3.187, 12.991], [1.492, 3.188, 12.991], [1.492, 9.965, 13.036], [4.718, 9.965, 13.036], [1.403, 5.083, 13.058], [4.807, 5.083, 13.058], [6.211, 2.271, 14.211], [3.105, 7.749, 14.263], [3.105, 3.01, 14.323], [-0.001, 7.453, 14.308], [3.105, 0.526, 14.846], [4.601, 5.536, 15.683], [1.606, 5.536, 15.684], [1.507, 8.666, 16.381], [4.701, 8.666, 16.381], [1.53, 2.334, 16.513], [4.679, 2.334, 16.514], [6.21, 4.102, 17.58], [6.21, 0.514, 17.731], [6.21, 7.03, 17.727], [3.104, 4.019, 17.698], [3.104, 0.496, 17.657], [3.104, 6.996, 17.576], [1.548, 5.531, 19.621], [1.543, 2.34, 19.486], [1.54, 8.738, 19.378], [4.658, 5.531, 19.621], [4.663, 2.34, 19.486], [4.667, 8.738, 19.378], [6.209, 3.867, 21.156], [6.209, 0.608, 20.937], [6.209, 7.166, 21.151], [3.103, 3.864, 21.174], [3.103, 0.598, 20.856], [3.103, 7.179, 21.086], [1.545, 5.312, 22.866], [1.544, 2.237, 22.733], [1.552, 8.978, 22.398], [4.661, 5.312, 22.866], [4.662, 2.237, 22.733], [4.654, 8.978, 22.398]]}}], "notes_on_the_results": {"notes": ["the search could add or remove atoms at the chemical potentials given, as if from a reservoir, and the interface energy includes what that gained; had the two crystals been their only source, with pure elements left over, the same cells would give 2.00 J/m², or less if those elements reacted in turn"]}, "run_times": ["structure search with the learned potential PET-MAD (199 atoms): 798 s on 16 vCPUs (AMD EPYC).", "r²SCAN relaxation in our DFT code (199 atoms): 241 s on 16 vCPUs (AMD EPYC).", "r²SCAN single point in our DFT code (199 atoms): 1,238 s on 16 vCPUs (AMD EPYC)."]}